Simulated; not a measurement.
{"material": "amorphous Al₀.₉Zn₀.₁O₁.₄₅ on monolayer WS₂", "family": "amorphous insulators on monolayer channels", "design": {"channel": "WS2", "host": "Al", "guest": "Zn", "share": 0.1, "nitrogen": 0}, "what": "one periodic stack of amorphous Al₀.₉Zn₀.₁O₁.₄₅ and monolayer WS₂, with two interfaces", "formula": "Al50W12Zn6H8O85S24", "method": "A stack is periodic, with one perfect trigonal prismatic sheet of 12 formula units between the two faces of a film of the insulator. The film was melted and quenched alone by the learned potential PET-MAD, with every mass set to 25 u, and four hydrogens on each face, which extra anions balance (two H₂O in an oxide). Restraints kept it within 21 Å, the anions apart, and each hydrogen on an anion near its face. That potential, with D3's dispersion, laid the sheet on the film and set the stack's height. Then r²SCAN+rVV10 relaxed its atoms for up to about eight steps at Γ, and r²SCAN at one other k-point lined up the sheet and the film's middle by the potentials at their atoms. The insulator's edges are medians over 6 cells of the glass alone, which PET-MAD quenched and r²SCAN relaxed. They are from PBE0 with 1/ε∞ of exact exchange, in one snapshot of PET-MAD's zero-point and 300 K vibrations. The sheet is cut from the 2H crystal, as r²SCAN+rVV10 relaxes that. Its edges are the free sheet's in HSE06, each moved as spin–orbit coupling moves r²SCAN's. The code is our DFT code, but for the crystal, the spin–orbit shifts and the glass's ε∞, which are VASP's.", "check_against_measurements": {"summary": "This method failed its check, against 20 barriers for holes by photoemission on MoS₂ and WS₂ of one or more layers. A change of insulator was 1.31 eV off (root mean square), where 0.5 was allowed and predicting no change gives 1.28. The values were 1.0 eV off, and the worst, one each of TiO₂ and ZnO, 2.5 eV. Three changes of channel on silica were 0.95 eV off, against 0.57. Six conduction edges by internal photoemission were from 0.4 eV too low to 1.4 eV too high. These figures are from before hydrogen was tethered to the anions in the melt. The channel's gap, which the barrier for electrons subtracts, is unchecked, as are the density, the permittivity and the bonds.", "properties": {}}, "caveats": ["The barriers rest on the dipoles of the film's faces, which the potential and the assumed amount of hydrogen set, and the standard errors leave that out. The potential feels no long-range field, and nothing keeps a film unpolarised. So a stack's barriers are for the film's middle, between faces whose own can differ by 2 eV. An insulator that is grown on a sheet may meet it quite differently, and its screening of the sheet's gap isn't included.", "A stack has a gap if r²SCAN gives it over 0.3 eV at its one k-point. The others are averaged in, and the mean is unsound if they are the majority.", "By our own rule, a cell is partly crystallised if its cations' strongest Bragg peak is over half a perfect crystal's. Glassy ones have 0.15 to 0.4 of it, and some lie between.", "The hybrid's gaps of these glasses can miss those of real films by about 2 eV either way. Silica's is 9.9 eV against a measured 8.9 (Afanas'ev and Stesmans, 2000).", "The quick quench leaves defects in some films, such as molecules of water, or silicon with under four anions."], "against_photoemission": "This very pair wasn't compared. In the check's Al₂O₃ on monolayer WS₂, the barrier for holes is 0.32 eV above one group's measured value. This design may miss by another amount.", "this_stack": {"electron_barrier_ev": 2.164, "hole_barrier_ev": 2.565, "r2scan_gap_at_one_k_point_ev": 2.292}, "mean_of_all_stacks": {"electron_barrier_ev": 1.627, "hole_barrier_ev": 3.103, "percent_with_a_gap": 100.0}, "partly_crystallised": false, "strongest_bragg_peak_of_the_cations": 0.283, "closest_pair_across_without_hydrogen": {"atoms": "S–O", "angstrom": 2.87}, "hydrogens_on_no_anion": 0, "quench_ps": 13.8, "structure_from_learned_potential": {"lattice_angstrom": [[10.97, 0.0, 0.0], [-5.485, 9.5, 0.0], [0.0, 0.0, 24.637]], "sites_fractional": [["W", 0.1735, 0.6731, 0.057], ["S", 0.8404, 0.3386, 0.9947], ["S", 0.8413, 0.3407, 0.1205], ["W", 0.3408, 0.0065, 0.0568], ["S", 0.0077, 0.6738, 0.9938], ["S", 0.007, 0.6746, 0.1204], ["W", 0.1741, 0.1733, 0.0566], ["S", 0.8404, 0.8401, 0.9924], ["S", 0.8389, 0.8395, 0.1191], ["W", 0.34, 0.5055, 0.0571], ["S", 0.0071, 0.1731, 0.9936], ["S", 0.007, 0.1721, 0.1201], ["W", 0.5067, 0.8405, 0.0568], ["S", 0.1734, 0.5055, 0.9936], ["S", 0.1739, 0.5065, 0.1205], ["W", 0.5086, 0.3399, 0.0578], ["S", 0.1736, 0.0066, 0.9932], ["S", 0.174, 0.0074, 0.1194], ["W", 0.6739, 0.6728, 0.0563], ["S", 0.343, 0.34, 0.9944], ["S", 0.3402, 0.3397, 0.1206], ["W", 0.8395, 0.0063, 0.0563], ["S", 0.5055, 0.6724, 0.994], ["S", 0.5076, 0.6733, 0.1199], ["W", 0.6727, 0.1721, 0.0574], ["S", 0.3398, 0.8396, 0.9933], ["S", 0.34, 0.8398, 0.1203], ["W", 0.841, 0.5074, 0.0573], ["S", 0.5077, 0.1738, 0.9938], ["S", 0.5067, 0.1725, 0.1211], ["W", 0.0069, 0.84, 0.0565], ["S", 0.674, 0.5057, 0.9936], ["S", 0.6754, 0.5086, 0.1206], ["W", 0.0077, 0.3393, 0.0572], ["S", 0.6728, 0.0068, 0.9931], ["S", 0.6736, 0.0059, 0.1204], ["Al", 0.5834, 0.4506, 0.6616], ["Al", 0.9306, 0.1705, 0.8151], ["O", 0.9906, 0.8557, 0.2189], ["O", 0.6592, 0.0663, 0.4684], ["Al", 0.1705, 0.3217, 0.4193], ["Al", 0.754, 0.0121, 0.6961], ["Al", 0.5017, 0.6473, 0.8247], ["O", 0.2075, 0.8375, 0.5426], ["Al", 0.508, 0.7165, 0.6652], ["O", 0.3909, 0.0877, 0.7371], ["Al", 0.4905, 0.9646, 0.6346], ["Al", 0.3899, 0.0954, 0.8117], ["O", 0.7814, 0.7639, 0.5758], ["O", 0.3334, 0.3454, 0.7114], ["O", 0.4525, 0.5522, 0.3217], ["O", 0.1789, 0.5449, 0.2962], ["O", 0.9896, 0.3331, 0.5453], ["O", 0.0133, 0.9919, 0.3253], ["Al", 0.4668, 0.4038, 0.7624], ["O", 0.8688, 0.5164, 0.8892], ["O", 0.1587, 0.2654, 0.6002], ["O", 0.0257, 0.8325, 0.6345], ["Al", 0.1599, 0.2562, 0.7351], ["Al", 0.9632, 0.7667, 0.7901], ["O", 0.3013, 0.9043, 0.8103], ["Al", 0.6775, 0.4922, 0.4177], ["O", 0.5999, 0.6216, 0.667], ["O", 0.2588, 0.5179, 0.4061], ["Al", 0.9593, 0.4487, 0.5095], ["O", 0.1041, 0.1938, 0.4861], ["O", 0.4731, 0.7929, 0.829], ["O", 0.5877, 0.3723, 0.7249], ["O", 0.1215, 0.1165, 0.6893], ["Al", 0.5894, 0.8843, 0.4532], ["O", 0.6691, 0.815, 0.4977], ["Al", 0.7284, 0.3626, 0.2988], ["O", 0.0545, 0.7506, 0.313], ["Al", 0.052, 0.5873, 0.3096], ["O", 0.8527, 0.0525, 0.5545], ["O", 0.8928, 0.999, 0.4239], ["Al", 0.3742, 0.9283, 0.5123], ["Al", 0.7803, 0.7282, 0.4977], ["Al", 0.0178, 0.9341, 0.6907], ["Al", 0.2954, 0.7429, 0.8153], ["O", 0.3086, 0.8869, 0.6593], ["O", 0.5786, 0.8607, 0.6146], ["O", 0.7635, 0.7535, 0.345], ["O", 0.1039, 0.3781, 0.7244], ["O", 0.1645, 0.6032, 0.8563], ["O", 0.1848, 0.0618, 0.4139], ["O", 0.3829, 0.3022, 0.5292], ["Al", 0.6272, 0.2136, 0.4772], ["Zn", 0.6179, 0.9933, 0.8282], ["O", 0.8784, 0.1769, 0.6522], ["O", 0.5529, 0.2931, 0.2715], ["O", 0.6076, 0.0675, 0.6875], ["Al", 0.8906, 0.3568, 0.3976], ["O", 0.832, 0.6429, 0.4411], ["Al", 0.0716, 0.8997, 0.2808], ["O", 0.9909, 0.3504, 0.8357], ["O", 0.7025, 0.4778, 0.3463], ["O", 0.8555, 0.1369, 0.7499], ["O", 0.8945, 0.4865, 0.2651], ["O", 0.9662, 0.5242, 0.3712], ["O", 0.3365, 0.3328, 0.4349], ["Al", 0.27, 0.8944, 0.733], ["Al", 0.2768, 0.609, 0.4683], ["O", 0.2426, 0.0513, 0.2837], ["Al", 0.1977, 0.9014, 0.6066], ["Al", 0.2277, 0.3153, 0.5337], ["O", 0.8321, 0.6574, 0.7065], ["Al", 0.2696, 0.2211, 0.6438], ["O", 0.9933, 0.2876, 0.4193], ["O", 0.3307, 0.6162, 0.6622], ["O", 0.2536, 0.074, 0.8656], ["O", 0.8031, 0.0307, 0.854], ["O", 0.2629, 0.0828, 0.6003], ["Al", 0.4631, 0.4604, 0.4822], ["O", 0.401, 0.2795, 0.8156], ["O", 0.4177, 0.084, 0.4756], ["Al", 0.9215, 0.3047, 0.7045], ["O", 0.4561, 0.3071, 0.627], ["Al", 0.0422, 0.018, 0.4588], ["Al", 0.7175, 0.8814, 0.5657], ["Al", 0.1787, 0.4431, 0.8577], ["Al", 0.182, 0.5633, 0.7006], ["O", 0.565, 0.5681, 0.4226], ["O", 0.7865, 0.0235, 0.311], ["O", 0.7834, 0.3301, 0.7298], ["O", 0.5731, 0.59, 0.7733], ["Al", 0.4384, 0.1964, 0.5674], ["Al", 0.834, 0.7063, 0.6329], ["Al", 0.969, 0.2044, 0.5907], ["O", 0.1121, 0.5893, 0.4811], ["O", 0.4054, 0.7997, 0.4776], ["Zn", 0.0369, 0.7235, 0.4985], ["O", 0.5747, 0.1373, 0.8078], ["O", 0.6302, 0.693, 0.8776], ["O", 0.1934, 0.3178, 0.8955], ["Al", 0.5857, 0.6789, 0.3665], ["O", 0.0018, 0.5067, 0.683], ["Al", 0.2401, 0.2265, 0.8516], ["Al", 0.7193, 0.4653, 0.5538], ["O", 0.3236, 0.4984, 0.5089], ["Al", 0.5927, 0.196, 0.7348], ["O", 0.9874, 0.8173, 0.862], ["Zn", 0.8922, 0.6763, 0.363], ["O", 0.1891, 0.2929, 0.3455], ["O", 0.9426, 0.5925, 0.7868], ["O", 0.7389, 0.2112, 0.2518], ["O", 0.6136, 0.8327, 0.7206], ["O", 0.0951, 0.8776, 0.7423], ["Al", 0.846, 0.9345, 0.3579], ["O", 0.8144, 0.3492, 0.4627], ["O", 0.3302, 0.5067, 0.8181], ["O", 0.1022, 0.1848, 0.8013], ["O", 0.7538, 0.2544, 0.3503], ["O", 0.9724, 0.8621, 0.496], ["O", 0.496, 0.0213, 0.3101], ["Al", 0.424, 0.1259, 0.2991], ["Al", 0.1926, 0.1282, 0.3437], ["O", 0.6222, 0.2826, 0.5442], ["O", 0.8417, 0.895, 0.6812], ["O", 0.238, 0.7084, 0.7466], ["Al", 0.8685, 0.5179, 0.7207], ["O", 0.5696, 0.3174, 0.4387], ["Al", 0.376, 0.1933, 0.4296], ["Al", 0.674, 0.0974, 0.311], ["O", 0.8335, 0.8155, 0.7845], ["O", 0.3902, 0.2091, 0.3557], ["O", 0.7381, 0.5132, 0.6227], ["O", 0.5979, 0.8371, 0.3871], ["Zn", 0.5002, 0.4057, 0.3194], ["Zn", 0.8157, 0.86, 0.8595], ["O", 0.8986, 0.5532, 0.5403], ["Al", 0.9761, 0.507, 0.8412], ["Al", 0.7121, 0.7329, 0.7298], ["O", 0.6381, 0.5419, 0.5155], ["Al", 0.2692, 0.4864, 0.3347], ["Zn", 0.8748, 0.141, 0.4767], ["O", 0.465, 0.0266, 0.5727], ["H", 0.9078, 0.4406, 0.2342], ["H", 0.6791, 0.1845, 0.2204], ["H", 0.0218, 0.9321, 0.1937], ["H", 0.8604, 0.072, 0.2846], ["H", 0.1755, 0.9794, 0.8724], ["H", 0.5983, 0.696, 0.9141], ["H", 0.9621, 0.7383, 0.8864], ["H", 0.8447, 0.4622, 0.9221]]}, "structure_after_r2scan": {"lattice_angstrom": [[10.97, 0.0, 0.0], [-5.485, 9.5, 0.0], [0.0, 0.0, 24.637]], "sites_fractional": [["W", 0.1599, 0.6706, 0.0605], ["S", 0.8261, 0.3362, 0.9977], ["S", 0.8276, 0.3383, 0.1241], ["W", 0.3267, 0.0042, 0.0605], ["S", 0.9943, 0.672, 0.997], ["S", 0.9941, 0.672, 0.1244], ["W", 0.1605, 0.171, 0.0604], ["S", 0.8268, 0.8378, 0.996], ["S", 0.825, 0.8375, 0.1225], ["W", 0.3263, 0.503, 0.0606], ["S", 0.9941, 0.171, 0.9964], ["S", 0.9929, 0.1699, 0.1241], ["W", 0.4931, 0.8376, 0.0604], ["S", 0.1601, 0.5037, 0.9967], ["S", 0.1599, 0.5038, 0.1243], ["W", 0.4943, 0.3376, 0.0616], ["S", 0.1603, 0.0045, 0.9967], ["S", 0.1602, 0.0042, 0.1239], ["W", 0.6594, 0.6701, 0.0599], ["S", 0.3293, 0.3371, 0.9977], ["S", 0.3265, 0.3371, 0.1249], ["W", 0.8262, 0.0048, 0.0597], ["S", 0.4917, 0.6702, 0.9969], ["S", 0.4933, 0.6705, 0.124], ["W", 0.6592, 0.1699, 0.0609], ["S", 0.3263, 0.8375, 0.9966], ["S", 0.3265, 0.8372, 0.1242], ["W", 0.8274, 0.5054, 0.0607], ["S", 0.4936, 0.1714, 0.9972], ["S", 0.4929, 0.1696, 0.1249], ["W", 0.9937, 0.838, 0.0604], ["S", 0.6596, 0.5028, 0.9969], ["S", 0.6614, 0.5059, 0.1247], ["W", 0.9941, 0.3371, 0.0604], ["S", 0.6589, 0.0044, 0.9963], ["S", 0.66, 0.0033, 0.1242], ["Al", 0.586, 0.451, 0.6605], ["Al", 0.9338, 0.1712, 0.8142], ["O", 0.9807, 0.8469, 0.2207], ["O", 0.6637, 0.0671, 0.4673], ["Al", 0.1765, 0.3239, 0.4177], ["Al", 0.7582, 0.0128, 0.6949], ["Al", 0.5051, 0.6491, 0.8236], ["O", 0.2117, 0.8378, 0.542], ["Al", 0.511, 0.7174, 0.6643], ["O", 0.395, 0.0889, 0.7364], ["Al", 0.4945, 0.9663, 0.6338], ["Al", 0.3939, 0.0975, 0.8111], ["O", 0.7852, 0.7636, 0.5748], ["O", 0.3387, 0.348, 0.7111], ["O", 0.4588, 0.5534, 0.3202], ["O", 0.1869, 0.5489, 0.2944], ["O", 0.9922, 0.3333, 0.5444], ["O", 0.0194, 0.9949, 0.3234], ["Al", 0.4722, 0.4054, 0.7617], ["O", 0.8701, 0.5127, 0.8887], ["O", 0.1626, 0.2661, 0.5988], ["O", 0.0295, 0.8328, 0.634], ["Al", 0.1652, 0.2589, 0.7342], ["Al", 0.9666, 0.768, 0.7889], ["O", 0.3044, 0.906, 0.8098], ["Al", 0.6828, 0.4919, 0.4164], ["O", 0.6022, 0.6218, 0.6665], ["O", 0.2648, 0.5201, 0.4046], ["Al", 0.9636, 0.4503, 0.5088], ["O", 0.1078, 0.193, 0.4851], ["O", 0.4767, 0.7946, 0.8281], ["O", 0.5919, 0.3736, 0.7237], ["O", 0.1264, 0.1185, 0.6887], ["Al", 0.5933, 0.8848, 0.4524], ["O", 0.6735, 0.8157, 0.4967], ["Al", 0.7336, 0.3623, 0.2978], ["O", 0.062, 0.7527, 0.3121], ["Al", 0.0587, 0.589, 0.309], ["O", 0.8567, 0.0526, 0.5537], ["O", 0.8971, 0.9993, 0.4226], ["Al", 0.3781, 0.9284, 0.5116], ["Al", 0.7847, 0.7287, 0.4966], ["Al", 0.0214, 0.9359, 0.6897], ["Al", 0.2985, 0.7447, 0.8146], ["O", 0.3127, 0.8888, 0.6587], ["O", 0.5835, 0.8626, 0.6139], ["O", 0.7682, 0.7559, 0.3438], ["O", 0.1076, 0.3796, 0.7235], ["O", 0.1673, 0.604, 0.8558], ["O", 0.1886, 0.0629, 0.4121], ["O", 0.3869, 0.3021, 0.528], ["Al", 0.6312, 0.2138, 0.4762], ["Zn", 0.6221, 0.9949, 0.8254], ["O", 0.8826, 0.1777, 0.6516], ["O", 0.5581, 0.2936, 0.2699], ["O", 0.6113, 0.0689, 0.6867], ["Al", 0.8953, 0.357, 0.3968], ["O", 0.8365, 0.6434, 0.4395], ["Al", 0.0762, 0.9007, 0.2798], ["O", 0.9943, 0.3512, 0.8346], ["O", 0.7075, 0.478, 0.345], ["O", 0.8579, 0.1367, 0.7493], ["O", 0.9005, 0.4861, 0.2647], ["O", 0.9715, 0.524, 0.3701], ["O", 0.3406, 0.3325, 0.4334], ["Al", 0.2739, 0.8961, 0.7323], ["Al", 0.2813, 0.61, 0.4672], ["O", 0.2471, 0.0517, 0.2814], ["Al", 0.2012, 0.9015, 0.6059], ["Al", 0.2319, 0.3152, 0.5323], ["O", 0.8354, 0.6582, 0.7056], ["Al", 0.2727, 0.2213, 0.6423], ["O", 0.9992, 0.2889, 0.4181], ["O", 0.3334, 0.619, 0.661], ["O", 0.2573, 0.0759, 0.8657], ["O", 0.8064, 0.0318, 0.8535], ["O", 0.2658, 0.0827, 0.5992], ["Al", 0.4676, 0.4598, 0.4805], ["O", 0.4052, 0.2806, 0.8148], ["O", 0.421, 0.0837, 0.4745], ["Al", 0.9246, 0.3052, 0.7039], ["O", 0.4591, 0.3067, 0.6261], ["Al", 0.0464, 0.0182, 0.4576], ["Al", 0.722, 0.8816, 0.5649], ["Al", 0.182, 0.4439, 0.8562], ["Al", 0.1847, 0.5651, 0.6994], ["O", 0.5697, 0.5674, 0.4209], ["O", 0.7923, 0.0255, 0.3105], ["O", 0.7874, 0.3309, 0.7294], ["O", 0.5786, 0.5917, 0.773], ["Al", 0.442, 0.1966, 0.5664], ["Al", 0.8385, 0.7068, 0.6319], ["Al", 0.9724, 0.205, 0.5898], ["O", 0.1164, 0.5898, 0.4801], ["O", 0.4097, 0.8002, 0.4772], ["Zn", 0.042, 0.7247, 0.4971], ["O", 0.5789, 0.1395, 0.8071], ["O", 0.633, 0.6945, 0.8772], ["O", 0.1975, 0.3203, 0.8952], ["Al", 0.5901, 0.68, 0.3657], ["O", 0.0047, 0.5083, 0.6824], ["Al", 0.2446, 0.2287, 0.8511], ["Al", 0.7228, 0.4661, 0.5527], ["O", 0.3269, 0.4978, 0.507], ["Al", 0.5964, 0.197, 0.7338], ["O", 0.9882, 0.8172, 0.8613], ["Zn", 0.8969, 0.6777, 0.3614], ["O", 0.1952, 0.2954, 0.3437], ["O", 0.9457, 0.5941, 0.7863], ["O", 0.7442, 0.2114, 0.2519], ["O", 0.6174, 0.8336, 0.7197], ["O", 0.0989, 0.8793, 0.7413], ["Al", 0.8536, 0.9367, 0.3565], ["O", 0.8189, 0.3504, 0.4617], ["O", 0.334, 0.5082, 0.8171], ["O", 0.1066, 0.1874, 0.8006], ["O", 0.7564, 0.2537, 0.3503], ["O", 0.9765, 0.8625, 0.495], ["O", 0.4992, 0.0204, 0.3077], ["Al", 0.4281, 0.1262, 0.2973], ["Al", 0.1984, 0.1304, 0.342], ["O", 0.626, 0.2834, 0.5431], ["O", 0.8454, 0.8966, 0.6799], ["O", 0.2409, 0.7096, 0.746], ["Al", 0.8712, 0.5184, 0.7201], ["O", 0.5734, 0.3173, 0.4375], ["Al", 0.3798, 0.1927, 0.4282], ["Al", 0.677, 0.0965, 0.311], ["O", 0.8381, 0.8178, 0.7828], ["O", 0.3949, 0.2093, 0.354], ["O", 0.741, 0.5139, 0.6217], ["O", 0.5967, 0.8352, 0.3863], ["Zn", 0.5064, 0.407, 0.3182], ["Zn", 0.8181, 0.8608, 0.8571], ["O", 0.9022, 0.5543, 0.5394], ["Al", 0.979, 0.5073, 0.8404], ["Al", 0.7156, 0.7335, 0.7285], ["O", 0.6422, 0.5422, 0.5139], ["Al", 0.2758, 0.489, 0.3332], ["Zn", 0.8805, 0.1425, 0.476], ["O", 0.469, 0.0281, 0.5719], ["H", 0.9142, 0.4398, 0.234], ["H", 0.6834, 0.1845, 0.2207], ["H", 0.9329, 0.8966, 0.2102], ["H", 0.869, 0.0816, 0.2859], ["H", 0.1788, 0.9812, 0.8717], ["H", 0.6016, 0.7026, 0.913], ["H", 0.9639, 0.7389, 0.8859], ["H", 0.8354, 0.4494, 0.9191]]}, "definitions": "The barrier for holes is the channel's valence edge less the insulator's, and that for electrons is the insulator's conduction edge less the channel's. By our own rule, the glass's valence edge passes over one filled level for every 20 anions, which in oxides usually puts it 0.2 to 0.7 eV under the highest, and with nitrogen can put it further. Its conduction edge passes over up to as many empty levels that are spread over fewer than ten atoms.", "run_times": ["r²SCAN and HSE06 on the channel in our DFT code, 2 runs (3 to 12 atoms): 22 to 28 s each on 16 vCPUs (AMD EPYC, Intel Xeon).", "melt, quench and vibrations of the glass with PET-MAD, 6 runs (125 atoms): 2,875 to 2,987 s each on 4 vCPUs (AMD EPYC).", "r²SCAN relaxation of the glass in our DFT code, 6 runs (125 atoms): 141 to 419 s each on 16 vCPUs (AMD EPYC, Intel Xeon).", "levels of the glass in our DFT code, once with HSE06 and twice with dielectric-dependent PBE0, 6 runs (125 atoms): 167 to 326 s each on 16 vCPUs (AMD EPYC, Intel Xeon).", "melt and quench of the film with PET-MAD, 16 runs (149 atoms): 845 to 3,243 s each on 4 vCPUs (AMD EPYC, Intel Xeon).", "relaxation of the sheet on the film with PET-MAD and D3, 16 runs (185 atoms): 452 to 925 s each on 4 vCPUs (AMD EPYC).", "r²SCAN+rVV10 relaxation of the stack in our DFT code, 16 runs (185 atoms): 41 to 260 s each on 16 vCPUs (AMD EPYC, Intel Xeon)."]}